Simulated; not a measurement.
{"defect": "interstitial H", "place": "0.5 Å into the monolayer WSe₂ from interface 2, monolayer WSe₂ over h-BN", "stack": "h-BN on monolayer WSe₂", "series": ["interstitial H in a stack of h-BN on monolayer WSe₂, by its depth at interface 2, monolayer WSe₂ over h-BN"], "model": "The clean cell has 216 atoms and is 13.2 × 11.4 Å in the plane. It repeats 6 Å of monolayer WSe₂ and 10 Å of h-BN, with no vacuum. The periodic stack alternates unstrained monolayer WSe₂ with three layers of h-BN, which are turned to fit its cell and compressed by about 0.4%. No bond crosses the van der Waals gaps. Its atoms and its period were relaxed in r²SCAN+rVV10, from one relative shift of the layers.", "method": "Plane-wave PAW DFT in our DFT code, with waves that fade out about a cutoff of 510 eV and end at 561, the one k-point (¼, ¼, ¼) and 0.01 eV of Gaussian smearing. The meta-GGA r²SCAN and the screened hybrid HSE06 each relaxed all the atoms, at a fixed lattice. In this stack r²SCAN has rVV10 and HSE06 has D3(BJ), and the others have no dispersion. In the model that corrects for periodic images, the sheet has its bulk crystal's permittivities over one layer's spacing, and a further 0.6 Å of vacuum, with smoothed edges, parts it from the insulator on each side. That width was fitted to the far atoms' potentials in 58 charged states of such stacks with glasses, and in five with h-BN. The learned potential PET-MAD, which knows no charge, relaxed 80 starts near this site and proposed 32 forms. Rough neutral single points, and then the relaxed states' orbitals, suggested which charges could be stable with the Fermi level between about -0.3 and 2.0 eV on HSE06's scale below. No charge past ±4 was tried, nor past ±2 in a cell that differs from the clean one only by an O atom or an added H. r²SCAN relaxed the likeliest forms, and some that were built by rule, with the charge +1, 0 or −1. In each charge that it held, it also relaxed any new form among the lowest two that another learned potential found from those forms and 32 or more distortions. That search had two rounds, whose starts and forms are counted together, repeats included. The second had more and other distortions, and handed up to twice as many forms to r²SCAN. HSE06 relaxed the lowest of them and further starts, with the charge +1, 0 or −1. Each charge's lowest state was then solved again, in every functional, with a free spin and a search for lower electronic states. A charge counts only if it stays at the defect. Its periodic images are removed by this study's own solution of Komsa and Pasquarello's model, with a Gaussian charge and a fitted dipole between layers of calculated permittivity, lined up at the far atoms. As a check, HSE06 relaxed each state again in a cell of twice the area, without that search. A layer's band edges are calculated apart, in the same functional on a k-mesh, and lined up by the potential at its inner atoms. They are the bulk material's, and lack a thin layer's confinement, though a monolayer's are those of the lone sheet. A crystal's have r²SCAN's shift from spin–orbit coupling, which nothing else has, and a glass's lie in the tails of its bands. No energy has vibrations or temperature.", "known_errors": "Against 10 measured levels of dangling bonds at Si and SiC under SiO₂, HSE06 was 0.58 eV off on average (28% of the gap). That failed our check, as it did no better between like cases than predicting no change. On Si its +1/0 levels were on average 0.31 eV too low (28%), and its 0/−1 levels 0.13 eV too high (12%). On SiC those of a C adatom over a second-layer C, which may not be the measured centre, were 2.01 eV too high (62%). Against 46 measured levels of main-group defects in bulk crystals, placed in the middle of such stacks' channels, HSE06 gave a value for 43, and was 0.13 eV off on average (7% of the gap). That missed our marks, but beat predicting no change between like cases. Against 24 measured levels of transition metals placed likewise, HSE06 was 0.18 eV off on average (13% of the gap). That passed our check. Against 9 measured levels in insulators, which are less surely assigned, HSE06 gave a value for 7, and was 0.54 eV off on average (8% of the insulator's calculated gap), mostly too low. That missed our marks, but beat predicting no change between like cases. Against 36 measured valence offsets at insulators, HSE06 was 0.73 eV off on average (36% of their size), mostly too low. That missed our marks, but beat predicting no change between like cases. HSE06's isotropic hyperfine couplings were a median of 22% from 9 measured ones. That missed our marks, but beat predicting no change between like cases. A 4×4 k-mesh moved r²SCAN's formation energies of seven defects by up to 0.03 eV (about 1%) in a stack on Si that is 12 Å wide, and a Si vacancy's by 0.18 eV (about 5%) in one of 11 Å. The search for forms had one round unless the method says two, and it can miss a lower one, above all in a glass. After one round, a harder search put some charge over 0.1 eV lower in r²SCAN in 18 of 70 random defects, by 0.55 eV on average (19% of those formation energies) and up to 1.3. After two, a third round did so in 8 of 50 others, by 0.47 eV on average (23% of those formation energies) and up to 1.0. A state with fewer than two unpaired electrons had our DFT code's light search for lower electronic states, and its standard one lowered none of 180 such states. In 139 defects, VASP's r²SCAN levels on the same structures differed by 0.02 eV on average (0.8% of the first layer's HSE06 gap).", "notes": ["In HSE06's charge +1 and 0 the whole sheet has slid along the film, as only so small a cell allows. That is in its energy.", "In HSE06's charge +1 and −1 the atoms that have moved or rebonded reach nearly or right across the cell, so that form may need its own periodic images. "], "conventions": "Edges, levels and orbitals count from each functional's own valence edge of monolayer WSe₂, where that layer comes nearest to the defect. A formation energy has the Fermi level there, and exchanges atoms with H₂ molecules. Atoms keep their numbers in the clean stack. The near atoms' places count from the defect's centre, with z across the layers. Each is at its periodic image nearest that, so a bond may cross the cell's edge. An IAO charge is an atom's charge in our DFT code's intrinsic atomic orbitals. A distortion leaves out any shift of the whole sheet against the film, or between the layers of h-BN.", "band_edges_eV": {"HSE06": {"monolayer WSe₂": {"valence": 0.0, "conduction": 1.75}, "h-BN": {"valence": -1.5, "conduction": 4.03}}, "HISS": {"monolayer WSe₂": {"valence": 0.0, "conduction": 1.82}, "h-BN": {"valence": -1.81, "conduction": 4.43}}, "TASK": {"monolayer WSe₂": {"valence": 0.0, "conduction": 1.49}, "h-BN": {"valence": -1.31, "conduction": 4.57}}, "r²SCAN": {"monolayer WSe₂": {"valence": 0.0, "conduction": 1.41}, "h-BN": {"valence": -1.11, "conduction": 3.63}}, "G₀W₀ from HSE06, in the bulk crystal, on HSE06's scale, with no like correction to the defect's levels": {"known_error": "G₀W₀'s edges aren't shown to be better than the hybrids'. It has no vertex terms or vibrations, its gap of Si is 1.41 eV, or 26% over the 1.12 measured at room temperature, and a start from r²SCAN made seven crystals' gaps 6 to 15% narrower.", "h-BN": {"valence": -2.51, "conduction": 4.23}}}, "lowest held charges as the Fermi level rises through the gap of monolayer WSe₂": {"HSE06": ["+1", "−1"], "HISS": ["+1", "−1"], "TASK": ["+1", "−1"], "r²SCAN": ["+1", "−1"]}, "charge_transition_levels": [{"charges": "+1/0", "eV": {"HSE06": 1.58, "r²SCAN": 1.33}, "against monolayer WSe₂": {"in the gap": ["HSE06", "r²SCAN"]}, "in_HSE06": {"both_charges_can_be_the_lowest": false, "mass_weighted_distortion_angstrom_root_u": 3.5, "note": "The two charges differ in their bonds, so the distortion and any relaxation energy include that rebonding, which may have a barrier.", "from the edges of monolayer WSe₂, eV": {"over_valence": 1.58, "under_conduction": 0.17}, "from the edges of h-BN, eV": {"over_valence": 3.08, "under_conduction": 2.44}, "at the fixed atoms of charge 0": {"vertical_level_eV": 0.27, "relaxation_energy_eV": 1.31}}}, {"charges": "+1/−1", "eV": {"HSE06": 1.28, "HISS": 1.46, "TASK": 1.18, "r²SCAN": 1.07}, "against monolayer WSe₂": {"in the gap": ["HSE06", "HISS", "TASK", "r²SCAN"]}, "in_HSE06": {"both_charges_can_be_the_lowest": true, "mass_weighted_distortion_angstrom_root_u": 3.8, "note": "The two charges differ in their bonds, so the distortion and any relaxation energy include that rebonding, which may have a barrier.", "from the edges of monolayer WSe₂, eV": {"over_valence": 1.28, "under_conduction": 0.47}, "from the edges of h-BN, eV": {"over_valence": 2.78, "under_conduction": 2.75}}}, {"charges": "0/−1", "eV": {"HSE06": 0.98, "r²SCAN": 0.81}, "against monolayer WSe₂": {"in the gap": ["HSE06", "r²SCAN"]}, "in_HSE06": {"both_charges_can_be_the_lowest": false, "mass_weighted_distortion_angstrom_root_u": 3.2, "note": "The two charges differ in their bonds, so the distortion and any relaxation energy include that rebonding, which may have a barrier.", "from the edges of monolayer WSe₂, eV": {"over_valence": 0.98, "under_conduction": 0.77}, "from the edges of h-BN, eV": {"over_valence": 2.48, "under_conduction": 3.05}, "at the fixed atoms of charge 0": {"vertical_level_eV": 1.44, "relaxation_energy_eV": 0.46}, "at the fixed atoms of charge −1": {"vertical_level_eV": 0.16, "relaxation_energy_eV": 0.82}}}], "U = E(q+1) + E(q−1) − 2E(q), in eV, by q": {"0": {"HSE06": -0.61, "r²SCAN": -0.52}}, "charge_states": [{"charge": "+1", "formation_energy_eV": {"HSE06": 0.38, "HISS": 0.34, "r²SCAN": 0.63}, "in_HSE06": {"net_spin_moment_mu_B": 0, "atoms": [{"atom": "H217", "bonds_angstrom": {"N86": 1.062}, "iao_charge": 0.32}], "new_bonds_angstrom": {"N86–H217": 1.06}, "largest_move_of_a_host_atom_angstrom": {"within 5 Å": 0.95, "beyond": 0.94}, "included_correction_for_periodic_images_eV": 0.2, "near_atoms_angstrom": {"H217": [1.18, -0.88, -0.99], "Se11": [1.18, -1.12, 1.16], "Se14": [-0.47, 1.73, 1.11], "N86": [1.18, -0.86, -2.05], "B61": [-0.3, -1.14, -2.28], "N62": [-1.19, -0.04, -2.31], "Se5": [-2.12, -1.12, 1.11], "B67": [-0.71, 1.33, -2.3], "B91": [1.67, 0.56, -2.28], "N92": [0.71, 1.6, -2.31], "W23": [1.18, 0.8, 2.77], "N56": [-0.71, -2.49, -2.31], "W9": [-0.48, -2.08, 2.77], "Se25": [2.83, 1.74, 1.11], "B196": [-2.61, -0.31, -2.33], "W12": [-2.12, 0.78, 2.76], "N68": [-1.65, 2.41, -2.31]}}, "higher_forms_without_the_electronic_search": {"r²SCAN": [{"eV_higher": 0.66, "net_spin_moment_mu_B": 0, "new_bonds_angstrom": {"W9–H217": 1.75}}]}}, {"charge": "0", "formation_energy_eV": {"HSE06": 1.97, "r²SCAN": 1.96}, "in_HSE06": {"net_spin_moment_mu_B": 1, "atoms": [{"atom": "H217", "bonds_angstrom": {"Se11": 1.55}, "iao_charge": -0.01}, {"atom": "W20", "bonds_angstrom": {"Se21": 2.496, "Se7": 2.498, "Se10": 2.499, "Se22": 2.521, "Se8": 2.523, "Se11": 2.771}, "iao_charge": 0.31, "iao_charge_in_the_clean_stack": 0.32}], "new_bonds_angstrom": {"Se11–H217": 1.55}, "largest_move_of_a_host_atom_angstrom": {"within 5 Å": 0.5, "beyond": 0.46}, "hirshfeld_spins": {"W20": 0.58, "H217": 0.12, "Se11": 0.11}, "hyperfine_couplings_MHz": [{"atom": "Se11", "isotope": "Se-77", "isotropic": 956.9, "principal_values": [880.3, 981.7, 1008.8]}, {"atom": "H217", "isotope": "H-1", "isotropic": 359.1, "principal_values": [356.4, 360.4, 360.5]}, {"atom": "W20", "isotope": "W-183", "isotropic": 31.6, "principal_values": [-3.9, 33.5, 65.2]}, {"atom": "W41", "isotope": "W-183", "isotropic": -3.6, "principal_values": [-5.4, -2.9, -2.4]}], "localised_orbitals": [{"eV": 0.21, "spin": "up", "filling": 1.0, "share_on_the_near_atoms": 0.31, "largest_shares": {"W20": 0.33, "H217": 0.12, "Se11": 0.1}}, {"eV": 1.5, "spin": "down", "filling": 0.0, "share_on_the_near_atoms": 0.35, "largest_shares": {"W20": 0.24, "H217": 0.12, "Se11": 0.09, "W26": 0.04}}], "included_correction_for_periodic_images_eV": 0.0, "near_atoms_angstrom": {"H217": [0.0, 0.0, 0.0], "Se11": [1.04, -0.6, 0.98], "Se14": [-0.53, 2.22, 1.09], "Se5": [-2.2, -0.66, 1.1], "N62": [-1.16, -0.18, -2.36], "B61": [-0.22, -1.27, -2.36], "B67": [-0.69, 1.18, -2.34], "N86": [1.19, -0.99, -2.36], "N92": [0.72, 1.46, -2.33], "B91": [1.66, 0.37, -2.34], "W23": [1.13, 1.25, 2.72], "W9": [-0.52, -1.61, 2.72], "B196": [-2.58, -0.45, -2.33], "N56": [-0.69, -2.63, -2.34], "N68": [-1.64, 2.27, -2.33], "W12": [-2.17, 1.25, 2.74], "Se25": [2.8, 2.2, 1.09], "W20": [2.83, -1.64, 2.83], "Se10": [1.13, -0.65, 4.37], "Se22": [4.42, -0.67, 1.12], "Se8": [2.79, -3.5, 1.12], "Se21": [4.46, -0.65, 4.44], "Se7": [2.79, -3.55, 4.44]}}, "change of HSE06's formation energy in a cell of twice the area, eV": 0.01, "higher_forms_without_the_electronic_search": {"r²SCAN": [{"eV_higher": 0.47, "net_spin_moment_mu_B": 1, "new_bonds_angstrom": {"W9–H217": 1.69}}]}}, {"charge": "−1", "formation_energy_eV": {"HSE06": 2.94, "HISS": 3.27, "r²SCAN": 2.77}, "in_HSE06": {"net_spin_moment_mu_B": 0, "atoms": [{"atom": "H217", "bonds_angstrom": {"B67": 1.27}, "iao_charge": -0.13}], "new_bonds_angstrom": {"B67–H217": 1.27}, "largest_move_of_a_host_atom_angstrom": {"within 5 Å": 0.72, "beyond": 0.72}, "localised_orbitals": [{"eV": 0.37, "spin": "both", "filling": 1.0, "share_on_the_near_atoms": 0.69, "largest_shares": {"H217": 0.22, "N62": 0.08, "N68": 0.08, "N92": 0.08}}], "included_correction_for_periodic_images_eV": 0.19, "near_atoms_angstrom": {"H217": [-0.65, 0.98, -0.54], "Se11": [1.01, 0.03, 1.08], "B67": [-0.65, 0.98, -1.81], "N62": [-1.13, -0.4, -2.22], "Se5": [-2.3, 0.02, 1.08], "N92": [0.79, 1.26, -2.22], "B61": [-0.19, -1.46, -2.29], "N86": [1.24, -1.19, -2.27], "B91": [1.7, 0.18, -2.28], "W9": [-0.65, -0.92, 2.72], "Se14": [-0.65, 2.89, 1.07], "N68": [-1.6, 2.09, -2.22], "B196": [-2.52, -0.65, -2.28], "W23": [1.0, 1.93, 2.72], "N56": [-0.65, -2.83, -2.37], "W12": [-2.29, 1.93, 2.72], "Se25": [2.65, 2.89, 1.08]}}, "higher_forms_without_the_electronic_search": {"r²SCAN": [{"eV_higher": 0.08, "net_spin_moment_mu_B": 0, "new_bonds_angstrom": {"B61–H217": 1.26}}, {"eV_higher": 0.26, "net_spin_moment_mu_B": 0, "new_bonds_angstrom": {"Se5–H217": 1.68}}, {"eV_higher": 1.15, "net_spin_moment_mu_B": 0, "new_bonds_angstrom": {"W23–H217": 2.3, "Se25–H217": 1.5}, "broken_bonds_angstrom": {"W23–Se25": 3.3}}]}}], "charges_tried_and_not_held": {"HISS": {"0": "the charge or a change of bonds went elsewhere in the stack"}, "TASK": {"0": "the charge or a change of bonds went elsewhere in the stack"}}, "agreement_of_the_functionals": {"formation_energies_of_one_sign": "3 of 3"}, "run_times": ["r²SCAN relaxation in our DFT code, 40 runs (216 to 217 atoms): 44 to 1,022 s each on 16 vCPUs (AMD EPYC, Intel Xeon).", "search of the defect's forms with the learned potential PET-MAD, 2 runs (217 atoms): 372 to 397 s each on 16 vCPUs (AMD EPYC, Intel Xeon).", "r²SCAN single point with a search for lower states in our DFT code, 4 runs (216 to 217 atoms): 201 to 582 s each on 16 vCPUs (AMD EPYC, Intel Xeon).", "r²SCAN rough single points on the proposed forms in our DFT code, 8 runs (217 atoms): 66 to 185 s each on 16 vCPUs (AMD EPYC, Intel Xeon).", "relaxations with a learned potential, and not DFT, 6 runs (217 atoms): 6 to 21 s each on one shared H100.", "HSE06 relaxation in our DFT code, 4 runs (216 to 217 atoms): 464 to 849 s each on 16 vCPUs (AMD EPYC, Intel Xeon).", "HSE06 single point with a search for lower states in our DFT code (216 atoms): 38 s on one H200.", "HSE06 single point with a search for lower states in our DFT code, 6 runs (217 atoms): 573 to 1,333 s each on 32 vCPUs (AMD EPYC, Intel Xeon).", "HISS single point with a search for lower states in our DFT code, 3 runs (217 atoms): 731 to 1,625 s each on 32 vCPUs (AMD EPYC, Intel Xeon).", "HISS single point with a search for lower states in our DFT code (216 atoms): 53 s on one H200.", "TASK single point with a search for lower states in our DFT code, 4 runs (216 to 217 atoms): 219 to 342 s each on 16 vCPUs (AMD EPYC, Intel Xeon).", "HSE06 relaxation in our DFT code, 4 runs (432 to 433 atoms): 34 to 87 s each on one H100."]}